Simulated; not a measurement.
{"formula": "CaAgCoCl5", "space_group": "C2/c", "property": "relaxed structure and formation energy", "method": {"name": "r²SCAN+U+rVV10 (U = 2.3 eV on Co)", "program": "dft", "known_error": "On oxides and halides with a U in our tests, it missed measured formation enthalpies by 0.03 eV per atom and volumes by 2% on average. Its competing phases and elements may have used any of our builds. Put on one zero, their energies agreed within 0.13 meV per atom in nine of ten, but about one magnetic run in fifty ended in another state."}, "notes": ["A learned potential took the relaxation's first steps, and DFT finished it. No distortion of lower symmetry was looked for, except any that an order of spins or orbitals brings, so the crystal may be unstable against one.", "The hull is built from a list of measured and predicted phases of these elements, in the same method. Most of those were relaxed by a learned potential and then loosely by DFT, which in a few left the potential's cell as it was.", "The energies of the metals with a U, and of O₂, F₂ and Cl₂, each have a shift that is fitted to measured formation enthalpies.", "A label such as Cl1 counts that element's sites, in the structure's order.", "The formation energy is relative to fcc Ag, fcc Ca, Co's fitted energy and Cl₂'s fitted energy.", "Our list of phases has no other structure of this formula, so none was compared.", "Its gap is called direct or indirect in the zone of the magnetic cell, which is twice as large as the crystal's primitive cell and folds its bands.", "In our tests on five chlorides and bromides, the gap in r²SCAN with a U was up to 1.5 eV too narrow.", "r²SCAN+U+rVV10 can choose the wrong magnetic order, or give one to a crystal that really has none."], "caution": "Some of these results are doubtful; see the notes after them.", "values": {"formation_energy_eV_per_atom": -1.496, "energy_above_hull_meV_per_atom": 81, "band_gap_eV": 3.26, "gap_is_direct": true, "least_direct_gap_eV": 3.26, "density_g_per_cm3": 3.1, "volume_Å3_per_atom": 25.72, "magnetic_order": "antiferromagnetic", "kind_of_order_is_decided_in_this_method": false, "net_moment_μB_per_formula_unit": 0.0, "dimensions_of_bonding": 3, "is_polar": false, "nearest_neighbours_Å": {"Co–Cl": 2.26, "Ag–Cl": 2.57, "Ca–Cl": 2.68}, "neighbours": {"Ag": "5 Cl (1 at 2.57, 2 at 2.74 and 2 at 2.93 Å)", "Ca": "6 Cl (2 at 2.68, 2 at 2.71 and 2 at 2.78 Å) [CaCl₆ octahedron, angles 79 to 101°]", "Co": "4 Cl (2 at 2.26 and 2 at 2.28 Å) [CoCl₄ tetrahedron, angles 103 to 114°]", "Cl1": "1 Ag at 2.57 Å and 2 Ca at 2.68 Å", "Cl2": "1 Co at 2.26 Å, 1 Ca at 2.71 Å and 1 Ag at 2.93 Å", "Cl3": "1 Co at 2.28 Å, 1 Ag at 2.74 Å and 1 Ca at 2.78 Å"}, "shortest_distances_of_other_pairs_Å": {"Ag–Co": 3.49}, "lowest_mixture_of_other_formulas": [{"formula": "CoCl2", "space_group": "R-3m", "share_of_atoms": 0.375, "formation_energy_eV_per_atom": -1.06, "structure_is_from": "the Materials Project"}, {"formula": "CaCl2", "space_group": "Pbca", "share_of_atoms": 0.375, "formation_energy_eV_per_atom": -2.734, "structure_is_by_analogy": true}, {"formula": "AgCl", "space_group": "Fm-3m", "share_of_atoms": 0.25, "formation_energy_eV_per_atom": -0.617, "structure_is_from": "the Materials Project"}], "energy_above_that_mixture_meV_per_atom": 81}, "structure": {"cell": {"a": 8.772, "b": 10.91, "c": 9.489, "beta": 114.97}, "sites": [["Ag", "4e", 0, 0.3507, 0.25], ["Ca", "4a", 0, 0, 0], ["Co", "4e", 0, 0.6711, 0.25], ["Cl", "4e", 0, 0.1151, 0.25], ["Cl", "8f", 0.1442, 0.2078, 0.6559], ["Cl", "8f", 0.1655, 0.4592, 0.9418]], "relaxed_in": "r²SCAN+U+rVV10 (U = 2.3 eV on Co)", "before_relaxation": {"source": "a calculated one from the Alexandria database", "space_group": "C2/c", "cell": {"a": 9.341, "b": 10.846, "c": 9.992, "beta": 117.28}, "sites": [["Ag", "4e", 0, 0.3424, 0.25], ["Ca", "4a", 0, 0, 0], ["Co", "4e", 0, 0.6669, 0.25], ["Cl", "4e", 0, 0.1101, 0.25], ["Cl", "8f", 0.1222, 0.2167, 0.6481], ["Cl", "8f", 0.1714, 0.4682, 0.9242]]}}, "notes_on_the_results": {"notes": ["The lowest orders that were compared lie within 1 meV per magnetic atom of each other, so in this method the crystal would order only below about 10 K, if at all, unless other pairs of spins couple more strongly.", "Through its 5 Cl, Ag shares edges with 2 Ca and 1 Co, and corners with 2 Ca and 2 Co. Through its 6 Cl, Ca shares edges with 2 Ag, and corners with 2 Ag, 2 Ca (Ca–Cl–Ca 124°) and 4 Co. Through its 4 Cl, Co shares an edge with 1 Ag, and corners with 2 Ag and 4 Ca.", "The CaCl₂ in the mixture lies 10 meV per atom below a measured form, which is in space group Pnnm (COD 1011280).", "The magnetic order is undecided, since the lowest states are too close to rank with confidence.", "The gap depends on the order: in r²SCAN+U+rVV10 and on the same k-points, another state, with a net moment of 3.0 μB per formula unit, has a gap that is 0.06 eV narrower.", "Occupations of the d shells' natural orbitals, out of 1 for each spin, with U = 2.3 eV on Co: Co, majority 1.00 × 4, 0.99 and minority 0.99 × 2, 0.12, 0.11, 0.10.", "The electrons with a U may settle in several states, and this is the lowest that a search found in this cell."]}, "run_times": {"relaxation_and_ground_state": ["The learned potential PET-OMat, first guess at the structure, which DFT may not use (16 atoms): 11 s on 4 vCPUs (AMD EPYC).", "r²SCAN+U+rVV10 single point, 22 runs (spin-polarised): from 10 s (16 atoms, 30 k-points) to 76 s (32 atoms, 48 k-points) on 16 vCPUs (Intel Xeon), summing to 10 min.", "r²SCAN+U+rVV10 single point, 6 runs (16 atoms, spin-polarised, light settings): from 27 s to 43 s (both of those: 18 k-points) on 4 vCPUs (Intel Xeon), summing to 3.4 min.", "r²SCAN+U+rVV10 search for the lowest filling of the orbitals, 2 runs (spin-polarised, light settings): 2.0 min (32 atoms, 4 k-points) and 3.2 min (16 atoms, 9 k-points) on 4 vCPUs (Intel Xeon).", "r²SCAN+U+rVV10 relaxation, 2 runs (16 atoms, 30 k-points, spin-polarised): 16 s (2 steps) and 38 s (7 steps) on 16 vCPUs (Intel Xeon).", "r²SCAN+U+rVV10 single point (16 atoms, 18 k-points, light settings): 67 s on 4 vCPUs (Intel Xeon).", "r²SCAN+U+rVV10 single point with band energies, 2 runs (32 atoms, 48 k-points, spin-polarised): 54 s (bands at 5 k-points) and 2.3 min (bands at 62 k-points) on 16 vCPUs (Intel Xeon).", "Together these used 4.5 vCPU-hours."]}}